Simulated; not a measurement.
{"formula": "Sr3Mn2FeO9", "space_group": "P-3m1", "property": "magnetic ground state among collinear orders", "method": {"name": "r²SCAN+U (U = 1.7 eV on Mn and 2.5 eV on Fe)", "program": "dft", "known_error": "On oxides and halides with a U in our tests, it told rightly whether a magnet has a net moment or is an antiferromagnet in 158 of 184, missed measured ordered moments by 0.3 μB on average, and gave an order to 10 of 11 that really have none. Its competing phases and elements may have used one too. Put on one zero, their energies agreed within 0.13 meV per atom in nine of ten, but about one magnetic run in fifty ended in another state."}, "notes": ["The moments are spins alone, and a site's is that within a sphere whose radius is about 0.4 of its atom's shortest bond.", "A label such as O1 counts that element's sites, in the structure's order.", "Moments that are too large can reverse the polarisation's sign, as they do in iron."], "caution": "Some of these results are doubtful; see the notes after them.", "structure": {"cell": {"a": 5.448, "c": 6.678}, "sites": [["Sr", "1a", 0, 0, 0], ["Sr", "2d", "1/3", "2/3", 0.332], ["Mn", "2d", "1/3", "2/3", 0.8326], ["Fe", "1b", 0, 0, 0.5], ["O", "3e", 0.5, 0, 0], ["O", "6i", 0.1706, 0.8294, 0.6716]], "relaxed_in": "r²SCAN+U (U = 1.7 eV on Mn and 2.5 eV on Fe)", "starting_structure": "a calculated one from the Alexandria database"}, "values": {"magnetic_order": "ferromagnetic", "kind_of_order_is_decided_in_this_method": true, "net_moment_μB_per_formula_unit": 12.0, "magnetisation_T": 0.81, "site_moments_μB": {"Mn": 2.66, "Fe": 3.86, "O1": 0.18, "O2": 0.17}, "spin_polarisation_at_fermi_level_percent": -89, "list_of_orders": [{"order": "parallel spins", "energy_meV_per_magnetic_atom": 0}, {"order": "spins opposed in none of the Fe–Mn pairs at 3.85 Å and all of the Mn–Mn pairs at 3.86 Å", "energy_meV_per_magnetic_atom": 19.6}, {"order": "spins opposed in 1/6 of the Fe–Mn pairs at 3.85 Å and 1/6 of the Mn–Mn pairs at 3.86 Å", "energy_meV_per_magnetic_atom": 30}, {"order": "spins opposed in all of the Fe–Mn pairs at 3.85 Å and all of the Mn–Mn pairs at 3.86 Å", "energy_meV_per_magnetic_atom": 134}, {"order": "Fe opposed to Mn (spins opposed in all of the Fe–Mn pairs at 3.85 Å and none of the Mn–Mn pairs at 3.86 Å)", "energy_meV_per_magnetic_atom": 148}]}, "ground_state": {"method": "r²SCAN+U", "program": "dft", "energy_above_hull_meV_per_atom": 29}, "notes_on_the_results": {"notes": ["By their coarse meshes of k-points, the list's energies can be several meV off.", "The polarisation is averaged over about 0.1 eV, and is negative since it favours the minority spin.", "The pairs that O bridges at over 140° are Fe–O–Mn at 3.85 Å (180°); and Mn–O–Mn at 3.86 Å (180°).", "This is the lowest state found from 16 collinear starts. The list's distances and energies, per Mn or Fe atom, are from rougher runs with fewer k-points, on the structure relaxed from parallel spins. With the two compared states relaxed and with the full k-points, the best other state lies 14.8 meV per Mn or Fe atom higher. The list leaves out further states, from +49 up.", "The electrons with a U may settle in several states, and this is the lowest that a search found in this cell.", "The ground state's Fermi level lies about 0.4 eV below a gap of about 0.7 eV, with 1 hole between them for every 15 atoms. The majority spin has a gap of 1.13 eV, with the Fermi level within 0.05 eV of its lower edge.", "The crystal comes out as a metal with its U, which suits insulators: a U favours moments, and an order of charges or orbitals that would open a gap can be missed."]}}